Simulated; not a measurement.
{"formula": "FeP2O7", "space_group": "P2_1/c", "property": "magnetic ground state among collinear orders", "method": {"name": "r²SCAN+U (U = 2.5 eV on Fe)", "program": "dft", "known_error": "On oxides and halides with a U in our tests, it told rightly whether a magnet has a net moment or is an antiferromagnet in 158 of 184, missed measured ordered moments by 0.3 μB on average, and gave an order to 10 of 11 that really have none. Its competing phases and elements may have used any of our builds. Put on one zero, their energies agreed within 0.13 meV per atom in nine of ten, but about one magnetic run in fifty ended in another state."}, "notes": ["The moments are spins alone, and a site's is that within a sphere whose radius is about 0.4 of its atom's shortest bond.", "A label such as O1 counts that element's sites, in the structure's order."], "caution": "Some of these results are doubtful; see the notes after them.", "values": {"magnetic_order": "ferromagnetic", "kind_of_order_is_decided_in_this_method": false, "net_moment_μB_per_formula_unit": 6.0, "magnetisation_T": 0.5, "site_moments_μB": {"Fe": 4.09, "O1": 0.23, "O2": 0.2, "O3": 0.2, "O4": 0.18, "O5": 0.17, "O7": 0.22}, "spin_polarisation_at_fermi_level_percent": -100, "whole_band_gap_of_the_insulating_spin_eV": 6.93, "list_of_orders": [{"order": "parallel spins", "energy_meV_per_magnetic_atom": 0}, {"order": "spins opposed in none of the Fe–Fe pairs at 5.17 Å and half at 6.06 Å", "energy_meV_per_magnetic_atom": 1.0}, {"order": "spins opposed in none of the Fe–Fe pairs at 5.17 Å and all at 6.06 Å", "energy_meV_per_magnetic_atom": 2.3}, {"order": "spins opposed in 2/3 of the Fe–Fe pairs at 5.17 Å and half at 6.06 Å", "energy_meV_per_magnetic_atom": 29}, {"order": "spins opposed in all of the Fe–Fe pairs at 5.17 Å and none at 6.06 Å", "energy_meV_per_magnetic_atom": 47}]}, "structure": {"cell": {"a": 8.402, "b": 5.232, "c": 13.393, "beta": 109.37}, "sites": [["Fe", "4e", 0.2305, 0.2443, 0.1464], ["P", "4e", 0.1886, 0.731, 0.9766], ["P", "4e", 0.3366, 0.7381, 0.8077], ["O", "4e", 0.0181, 0.7486, 0.39], ["O", "4e", 0.2198, 0.0385, 0.5202], ["O", "4e", 0.2435, 0.547, 0.2372], ["O", "4e", 0.2591, 0.0221, 0.2732], ["O", "4e", 0.2124, 0.5699, 0.5611], ["O", "4e", 0.329, 0.711, 0.4236], ["O", "4e", 0.4782, 0.2468, 0.6802]], "relaxed_in": "r²SCAN+U (U = 2.5 eV on Fe)", "starting_structure": "a calculated one from the Materials Project"}, "ground_state": {"method": "r²SCAN+U", "program": "dft", "energy_above_hull_meV_per_atom": 105}, "notes_on_the_results": {"notes": ["By their coarse meshes of k-points, the list's energies can be several meV off.", "The polarisation is averaged over about 0.1 eV, and is negative since it favours the minority spin.", "Another structure of this formula, one from the Materials Project in space group P2_1/c too but with its atoms arranged differently, lies 7 meV per atom below the crystal.", "The magnetic order is undecided, since the lowest states are too close to rank with confidence. One of them has opposed spins and no net moment, and the values are for another.", "This is the lowest state found from 15 collinear starts. The list's distances and energies, per Fe, are from rougher runs with fewer k-points, on the structure relaxed from parallel spins. An order that turns over less often, as with two layers up and two down, or unevenly, as with one spin in four, lies closer to parallel spins, at +1.0 meV per Fe in the rougher runs, but isn't counted as the best other state. The list leaves out further states, from +30 up.", "The electrons with a U may settle in several states, and this is the lowest that a search found in this cell.", "The ground state's Fermi level lies about 0.5 eV below a gap of about 2.3 eV, with 4 holes between them for every 40 atoms. It is a half-metal, with its gap in the majority spin.", "The crystal comes out as a metal with its U, which suits insulators: a U favours moments, and an order of charges or orbitals that would open a gap can be missed."]}}